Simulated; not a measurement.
{"defect": "interstitial Hf", "place": "2.9 Å into the amorphous SiO₂ from interface 2, monoclinic HfO₂(001) over amorphous SiO₂", "stack": "monoclinic HfO₂(001) on amorphous SiO₂", "series": ["interstitial Hf in a stack of monoclinic HfO₂(001) on amorphous SiO₂, by its depth at interface 2, monoclinic HfO₂(001) over amorphous SiO₂"], "model": "The clean cell has 267 atoms and is 11.5 × 11.6 Å in the plane. It repeats 13 Å of monoclinic HfO₂ and 14 Å of amorphous SiO₂, with no vacuum. The periodic stack has 13 Å of monoclinic HfO₂(001), at its own lattice, and 14 Å of amorphous SiO₂, with two abrupt interfaces and no hydrogen. The glass was melted and quenched between the crystal's faces, with springs to keep the crystal whole, on the learned potential NEP89, and then annealed on the learned potential PET-MAD, while a restraint kept the layers from polarising along the normal. This one was chosen from 8 that r²SCAN relaxed, by their energies, gaps, built-in fields and odd coordinations. r²SCAN aged it by keeping whichever of 377 local disturbances lowered it, and relaxed its atoms and its period. It is one model of many possible local structures.", "method": "Plane-wave PAW DFT in our DFT code, with waves that fade out about a cutoff of 510 eV and end at 561, the one k-point (¼, ¼, ¼) and 0.01 eV of Gaussian smearing. The meta-GGA r²SCAN and the screened hybrid HSE06 each relaxed all the atoms, at a fixed lattice. The learned potential PET-MAD, which knows no charge, relaxed 108 starts near this site and proposed 32 forms. Rough neutral single points, and then the relaxed states' orbitals, suggested which charges could be stable with the Fermi level between about -0.6 and 6.9 eV on HSE06's scale below. No charge past ±4 was tried, nor past ±2 in a cell that differs from the clean one only by an O atom or an added H. r²SCAN relaxed the likeliest forms, and some that were built by rule, with the charge +4, +3, +2, +1, 0, −1 or −2. In each charge that it held, it also relaxed any new form among the lowest two that another learned potential found from those forms and 32 or more distortions. That search had two rounds, whose starts and forms are counted together, repeats included. The second had more and other distortions, and handed up to twice as many forms to r²SCAN. HSE06 relaxed the lowest of them and further starts, with the charge +4, +3, +2, +1, 0, −1 or −2. Each charge's lowest state was then solved again, in every functional, with a free spin and a search for lower electronic states. A charge counts only if it stays at the defect. Its periodic images are removed by this study's own solution of Komsa and Pasquarello's model, with a Gaussian charge and a fitted dipole between layers of calculated permittivity, lined up at the far atoms. As a check, HSE06 relaxed each state again in a cell of twice the area, without that search. A layer's band edges are calculated apart, in the same functional on a k-mesh, and lined up by the potential at its inner atoms. They are the bulk material's, and lack a thin layer's confinement, though a monolayer's are those of the lone sheet. A crystal's have r²SCAN's shift from spin–orbit coupling, which nothing else has, and a glass's lie in the tails of its bands. No energy has vibrations or temperature.", "known_errors": "Against 10 measured levels of dangling bonds at Si and SiC under SiO₂, HSE06 was 0.58 eV off on average (28% of the gap). That failed our check, as it did no better between like cases than predicting no change. On Si its +1/0 levels were on average 0.31 eV too low (28%), and its 0/−1 levels 0.13 eV too high (12%). On SiC those of a C adatom over a second-layer C, which may not be the measured centre, were 2.01 eV too high (62%). Against 46 measured levels of main-group defects in bulk crystals, placed in the middle of such stacks' channels, HSE06 gave a value for 43, and was 0.13 eV off on average (7% of the gap). That missed our marks, but beat predicting no change between like cases. Against 24 measured levels of transition metals placed likewise, HSE06 was 0.18 eV off on average (13% of the gap). That passed our check. Against 9 measured levels in insulators, which are less surely assigned, HSE06 gave a value for 7, and was 0.54 eV off on average (8% of the insulator's calculated gap), mostly too low. That missed our marks, but beat predicting no change between like cases. Against 36 measured valence offsets at insulators, HSE06 was 0.73 eV off on average (36% of their size), mostly too low. That missed our marks, but beat predicting no change between like cases. HSE06's isotropic hyperfine couplings were a median of 22% from 9 measured ones. That missed our marks, but beat predicting no change between like cases. This stack's HSE06 barrier for holes from monoclinic HfO₂ into amorphous SiO₂, as a mean over its interfaces, is 0.44 eV (43%) under the median of 2 laboratories' measurements. A 4×4 k-mesh moved r²SCAN's formation energies of seven defects by up to 0.03 eV (about 1%) in a stack on Si that is 12 Å wide, and a Si vacancy's by 0.18 eV (about 5%) in one of 11 Å. The search for forms had one round unless the method says two, and it can miss a lower one, above all in a glass. After one round, a harder search put some charge over 0.1 eV lower in r²SCAN in 18 of 70 random defects, by 0.55 eV on average (19% of those formation energies) and up to 1.3. After two, a third round did so in 8 of 50 others, by 0.47 eV on average (23% of those formation energies) and up to 1.0. A state with fewer than two unpaired electrons had our DFT code's light search for lower electronic states, and its standard one lowered none of 180 such states. In 139 defects, VASP's r²SCAN levels on the same structures differed by 0.02 eV on average (0.8% of the first layer's HSE06 gap).", "notes": ["In HSE06 these atoms have left their sites in the clean stack, by up to 2.2 Å: in charge +2, Si177; in charge 0 and −1, O230; in charge −2, Si177 and O230. The energies and levels of such a charge include that rearrangement.", "In charge 0 the atoms ended in different forms in HSE06 and r²SCAN, so part of their difference is one of structure.", "In HSE06's charge −2 the added atom has pushed one of the stack's own over 2 Å away. The place given is the added atom's, and the trap may lie several Å from it.", "A cell of twice the area moves HSE06's energy of charge +4 by +0.27 eV, +3 by +0.18 eV and +2 by +0.18 eV, so the values aren't converged to better than that.", "The defect may have further levels in its own layer's wider gap, since a charge whose orbital lies in the bands of monoclinic HfO₂ can't be kept on it here."], "conventions": "Edges, levels and orbitals count from each functional's own valence edge of monoclinic HfO₂, where that layer comes nearest to the defect. A formation energy has the Fermi level there, and exchanges atoms with hcp Hf. A solid element has its r²SCAN structure, a dense k-mesh, and no spin unless it's Cr, Mn, Fe, Co or Ni. A hybrid's energy for a metal is a doubtful zero, as the program often warned there of an unstable state, and its search lowered Co and Ni by 0.1 to 0.3 eV an atom. Atoms keep their numbers in the clean stack. The near atoms' places count from the defect's centre, with z across the layers. Each is at its periodic image nearest that, so a bond may cross the cell's edge. An IAO charge is an atom's charge in our DFT code's intrinsic atomic orbitals. A distortion includes any shift of whole layers against each other, which so small a cell can exaggerate.", "band_edges_eV": {"HSE06": {"monoclinic HfO₂": {"valence": 0.0, "conduction": 5.68}, "amorphous SiO₂": {"valence": -0.61, "conduction": 6.87}}, "HISS": {"monoclinic HfO₂": {"valence": 0.0, "conduction": 6.51}, "amorphous SiO₂": {"valence": -0.67, "conduction": 7.87}}, "TASK": {"monoclinic HfO₂": {"valence": 0.0, "conduction": 5.51}, "amorphous SiO₂": {"valence": -0.54, "conduction": 7.96}}, "r²SCAN": {"monoclinic HfO₂": {"valence": 0.0, "conduction": 4.58}, "amorphous SiO₂": {"valence": -0.5, "conduction": 5.86}}, "G₀W₀ from HSE06, in the bulk crystal, on HSE06's scale, with no like correction to the defect's levels": {"known_error": "G₀W₀'s edges aren't shown to be better than the hybrids'. It has no vertex terms or vibrations, its gap of Si is 1.41 eV, or 26% over the 1.12 measured at room temperature, and a start from r²SCAN made seven crystals' gaps 6 to 15% narrower.", "monoclinic HfO₂": {"valence": -0.84, "conduction": 5.76}}}, "lowest held charges as the Fermi level rises through the gap of monoclinic HfO₂": {"HSE06": ["+4", "+2", "0", "−2"], "HISS": ["+4", "+3", "+2", "+1", "0", "−2"], "TASK": ["+4", "+3", "+2", "0", "−2"], "r²SCAN": ["+4", "+2", "0", "−2"]}, "charge_transition_levels": [{"charges": "+4/+3", "eV": {"HSE06": 2.9, "HISS": 3.33, "TASK": 2.32, "r²SCAN": 2.13}, "against monoclinic HfO₂": {"in the gap": ["HSE06", "HISS", "TASK", "r²SCAN"]}, "in_HSE06": {"both_charges_can_be_the_lowest": false, "mass_weighted_distortion_angstrom_root_u": 6.5, "note": "The two charges differ in their bonds, so the distortion and any relaxation energy include that rebonding, which may have a barrier.", "from the edges of monoclinic HfO₂, eV": {"over_valence": 2.9, "under_conduction": 2.78}, "from the edges of amorphous SiO₂, eV": {"over_valence": 3.51, "under_conduction": 3.96}, "at the fixed atoms of charge +4": {"vertical_level_eV": 4.14, "relaxation_energy_eV": 1.24}, "at the fixed atoms of charge +3": {"vertical_level_eV": 1.19, "relaxation_energy_eV": 1.72}, "eV in a cell of twice the area": 2.82}}, {"charges": "+4/+2", "eV": {"HSE06": 2.74, "HISS": 3.35, "TASK": 2.45, "r²SCAN": 1.97}, "against monoclinic HfO₂": {"in the gap": ["HSE06", "HISS", "TASK", "r²SCAN"]}, "in_HSE06": {"both_charges_can_be_the_lowest": true, "mass_weighted_distortion_angstrom_root_u": 18.2, "note": "The two charges differ in their bonds, so the distortion and any relaxation energy include that rebonding, which may have a barrier.", "from the edges of monoclinic HfO₂, eV": {"over_valence": 2.74, "under_conduction": 2.94}, "from the edges of amorphous SiO₂, eV": {"over_valence": 3.35, "under_conduction": 4.13}, "eV in a cell of twice the area": 2.69}}, {"charges": "+3/+2", "eV": {"HSE06": 2.57, "HISS": 3.37, "TASK": 2.58, "r²SCAN": 1.81}, "against monoclinic HfO₂": {"in the gap": ["HSE06", "HISS", "TASK", "r²SCAN"]}, "in_HSE06": {"both_charges_can_be_the_lowest": false, "mass_weighted_distortion_angstrom_root_u": 19.0, "note": "The two charges differ in their bonds, so the distortion and any relaxation energy include that rebonding, which may have a barrier.", "from the edges of monoclinic HfO₂, eV": {"over_valence": 2.57, "under_conduction": 3.11}, "from the edges of amorphous SiO₂, eV": {"over_valence": 3.18, "under_conduction": 4.29}, "at the fixed atoms of charge +3": {"vertical_level_eV": 5.31, "relaxation_energy_eV": 2.73}, "eV in a cell of twice the area": 2.57}}, {"charges": "+2/+1", "eV": {"HSE06": 3.83, "HISS": 4.3, "TASK": 3.65, "r²SCAN": 3.02}, "against monoclinic HfO₂": {"in the gap": ["HSE06", "HISS", "TASK", "r²SCAN"]}, "in_HSE06": {"both_charges_can_be_the_lowest": false, "mass_weighted_distortion_angstrom_root_u": 36.3, "note": "The two charges differ in their bonds, so the distortion and any relaxation energy include that rebonding, which may have a barrier.", "from the edges of monoclinic HfO₂, eV": {"over_valence": 3.83, "under_conduction": 1.86}, "from the edges of amorphous SiO₂, eV": {"over_valence": 4.43, "under_conduction": 3.04}, "at the fixed atoms of charge +1": {"vertical_level_eV": 2.03, "relaxation_energy_eV": 1.8}, "eV in a cell of twice the area": 3.59}}, {"charges": "+2/0", "eV": {"HSE06": 3.78, "HISS": 4.38, "TASK": 3.61, "r²SCAN": 2.98}, "against monoclinic HfO₂": {"in the gap": ["HSE06", "HISS", "TASK", "r²SCAN"]}, "in_HSE06": {"both_charges_can_be_the_lowest": true, "mass_weighted_distortion_angstrom_root_u": 38.4, "note": "The two charges differ in their bonds, so the distortion and any relaxation energy include that rebonding, which may have a barrier.", "from the edges of monoclinic HfO₂, eV": {"over_valence": 3.78, "under_conduction": 1.9}, "from the edges of amorphous SiO₂, eV": {"over_valence": 4.38, "under_conduction": 3.09}, "eV in a cell of twice the area": 3.68}}, {"charges": "+1/0", "eV": {"HSE06": 3.73, "HISS": 4.45, "TASK": 3.58, "r²SCAN": 2.94}, "against monoclinic HfO₂": {"in the gap": ["HSE06", "HISS", "TASK", "r²SCAN"]}, "in_HSE06": {"both_charges_can_be_the_lowest": false, "mass_weighted_distortion_angstrom_root_u": 10.8, "note": "The two charges differ in their bonds, so the distortion and any relaxation energy include that rebonding, which may have a barrier.", "from the edges of monoclinic HfO₂, eV": {"over_valence": 3.73, "under_conduction": 1.95}, "from the edges of amorphous SiO₂, eV": {"over_valence": 4.34, "under_conduction": 3.14}, "at the fixed atoms of charge +1": {"vertical_level_eV": 5.75, "relaxation_energy_eV": 2.02}, "at the fixed atoms of charge 0": {"vertical_level_eV": 1.98, "relaxation_energy_eV": 1.75}, "eV in a cell of twice the area": 3.78}}, {"charges": "0/−1", "eV": {"HSE06": 4.92, "HISS": 5.56, "TASK": 4.76, "r²SCAN": 4.09}, "against monoclinic HfO₂": {"in the gap": ["HSE06", "HISS", "TASK", "r²SCAN"]}, "in_HSE06": {"both_charges_can_be_the_lowest": false, "mass_weighted_distortion_angstrom_root_u": 7.0, "note": "The two charges differ in their bonds, so the distortion and any relaxation energy include that rebonding, which may have a barrier.", "from the edges of monoclinic HfO₂, eV": {"over_valence": 4.92, "under_conduction": 0.77}, "from the edges of amorphous SiO₂, eV": {"over_valence": 5.52, "under_conduction": 1.95}, "at the fixed atoms of charge −1": {"vertical_level_eV": 3.79, "relaxation_energy_eV": 1.13}, "eV in a cell of twice the area": 5.01}}, {"charges": "0/−2", "eV": {"HSE06": 4.65, "HISS": 5.42, "TASK": 4.06, "r²SCAN": 3.84}, "against monoclinic HfO₂": {"in the gap": ["HSE06", "HISS", "TASK", "r²SCAN"]}, "in_HSE06": {"both_charges_can_be_the_lowest": true, "mass_weighted_distortion_angstrom_root_u": 28.1, "note": "The two charges differ in their bonds, so the distortion and any relaxation energy include that rebonding, which may have a barrier.", "from the edges of monoclinic HfO₂, eV": {"over_valence": 4.65, "under_conduction": 1.03}, "from the edges of amorphous SiO₂, eV": {"over_valence": 5.26, "under_conduction": 2.21}, "eV in a cell of twice the area": 4.61}}, {"charges": "−1/−2", "eV": {"HSE06": 4.39, "HISS": 5.27, "TASK": 3.37, "r²SCAN": 3.59}, "against monoclinic HfO₂": {"in the gap": ["HSE06", "HISS", "TASK", "r²SCAN"]}, "in_HSE06": {"both_charges_can_be_the_lowest": false, "mass_weighted_distortion_angstrom_root_u": 28.5, "note": "The two charges differ in their bonds, so the distortion and any relaxation energy include that rebonding, which may have a barrier.", "from the edges of monoclinic HfO₂, eV": {"over_valence": 4.39, "under_conduction": 1.29}, "from the edges of amorphous SiO₂, eV": {"over_valence": 5.0, "under_conduction": 2.48}, "at the fixed atoms of charge −2": {"vertical_level_eV": 2.51, "relaxation_energy_eV": 1.87}, "eV in a cell of twice the area": 4.22}}], "U = E(q+1) + E(q−1) − 2E(q), in eV, by q": {"+3": {"HSE06": -0.33, "HISS": 0.04, "TASK": 0.27, "r²SCAN": -0.32}, "+2": {"HSE06": 1.25, "HISS": 0.93, "TASK": 1.06, "r²SCAN": 1.22}, "+1": {"HSE06": -0.1, "HISS": 0.14, "TASK": -0.07, "r²SCAN": -0.08}, "0": {"HSE06": 1.19, "HISS": 1.11, "TASK": 1.18, "r²SCAN": 1.15}, "−1": {"HSE06": -0.53, "HISS": -0.29, "TASK": -1.39, "r²SCAN": -0.5}}, "charge_states": [{"charge": "+4", "formation_energy_eV": {"HSE06": -10.92, "HISS": -13.3, "r²SCAN": -8.04}, "in_HSE06": {"net_spin_moment_mu_B": 0, "atoms": [{"atom": "Hf268", "bonds_angstrom": {"O139": 1.939, "O137": 2.089, "O144": 2.142, "O262": 2.158, "O229": 2.238, "O220": 2.352}, "iao_charge": 1.79}, {"atom": "Hf1", "bonds_angstrom": {"O115": 1.997, "O127": 2.024, "O252": 2.081, "O217": 2.109, "O103": 2.165, "O258": 2.166}, "iao_charge": 1.61, "iao_charge_in_the_clean_stack": 1.62}, {"atom": "O139", "bonds_angstrom": {"Si172": 1.638, "Hf268": 1.939}, "bond_angles_degrees": [104.0], "iao_charge": -0.78, "iao_charge_in_the_clean_stack": -0.88}, {"atom": "Hf4", "bonds_angstrom": {"O131": 1.91, "O203": 1.999, "O126": 2.013, "O209": 2.15, "O120": 2.196, "O101": 2.571}, "iao_charge": 1.61, "iao_charge_in_the_clean_stack": 1.6}, {"atom": "O137", "bonds_angstrom": {"Si180": 1.625, "Hf268": 2.089, "Hf10": 2.54}, "bond_angles_degrees": [99.9, 120.3, 138.3], "iao_charge": -0.85, "iao_charge_in_the_clean_stack": -0.87}, {"atom": "Hf5", "bonds_angstrom": {"O212": 1.992, "O128": 2.012, "O112": 2.018, "O223": 2.079, "O110": 2.13, "O251": 2.331}, "iao_charge": 1.57, "iao_charge_in_the_clean_stack": 1.58}, {"atom": "O239", "bonds_angstrom": {"Si159": 1.63, "Si187": 1.658}, "bond_angles_degrees": [125.4], "iao_charge": -0.91, "iao_charge_in_the_clean_stack": -0.89}, {"atom": "Hf8", "bonds_angstrom": {"O143": 2.006, "O126": 2.066, "O113": 2.091, "O234": 2.138, "O102": 2.172, "O95": 2.218}, "iao_charge": 1.6, "iao_charge_in_the_clean_stack": 1.6}], "new_bonds_angstrom": {"O137–Hf268": 2.09, "O139–Hf268": 1.94, "O144–Hf268": 2.14, "O220–Hf268": 2.35, "O229–Hf268": 2.24, "O262–Hf268": 2.16}, "broken_bonds_angstrom": {"Hf1–O139": 3.57, "Hf4–O137": 3.46, "Hf5–O239": 3.28, "Hf8–O212": 2.94}, "largest_move_of_a_host_atom_angstrom": {"within 5 Å": 1.33, "beyond": 0.84}, "localised_orbitals": [{"eV": 3.45, "spin": "both", "filling": 0.0, "share_on_the_near_atoms": 0.93, "largest_shares": {"Hf268": 0.64}}, {"eV": 3.63, "spin": "both", "filling": 0.0, "share_on_the_near_atoms": 0.96, "largest_shares": {"Hf268": 0.65}}, {"eV": 4.27, "spin": "both", "filling": 0.0, "share_on_the_near_atoms": 0.96, "largest_shares": {"Hf268": 0.6, "O139": 0.09}}], "included_correction_for_periodic_images_eV": 1.52, "near_atoms_angstrom": {"O139": [0.09, 0.4, 1.1], "Hf268": [1.83, -0.04, 0.37], "Si172": [-0.43, -1.0, 1.77], "O150": [-1.74, -0.72, -1.06], "O229": [0.69, -1.89, 0.89], "Si182": [-2.66, -0.35, 0.24], "O230": [-1.97, -1.2, 1.48], "O220": [2.02, 1.52, -1.39], "O148": [-2.77, 1.19, 0.65], "O200": [0.87, 3.08, 0.32], "O137": [2.25, 0.03, 2.41], "Si154": [-1.76, -1.88, -2.24], "O144": [2.94, 1.73, 0.85], "O262": [3.05, -1.8, 0.64], "Si177": [2.29, 2.77, -0.29], "O193": [-0.29, -1.48, 3.29], "Si181": [1.99, -2.77, 1.45], "O258": [-1.71, 1.86, 3.0], "Si180": [2.93, 1.5, 2.51], "O208": [-4.11, -0.98, 0.14], "O251": [2.13, -2.69, 3.03], "O238": [1.97, -4.21, 0.8], "O217": [2.09, 2.52, 3.39], "Hf1": [0.1, 2.38, 4.08], "O252": [0.01, 3.96, 2.73], "O127": [0.68, 0.56, 4.75], "Hf10": [1.6, -1.22, 4.53], "O203": [4.82, -0.69, 2.2], "O143": [-3.75, -2.64, 3.23], "O131": [-4.32, 0.25, 3.57], "O209": [4.38, 1.69, 3.11], "Si159": [1.43, -5.54, 1.55], "O223": [0.92, -5.11, 3.05], "O239": [2.85, 5.03, 1.69], "O103": [-1.26, 1.89, 5.69], "O101": [3.26, -0.5, 5.51], "O115": [0.25, 3.91, 5.34], "Hf4": [5.31, -0.03, 4.02], "O112": [2.43, -2.97, 5.51], "Hf5": [2.47, -4.6, 4.32], "O212": [4.02, -4.72, 3.07], "O102": [-3.56, -2.83, 5.74], "Si187": [4.37, 5.51, 2.13], "O126": [5.3, -1.91, 4.73], "O234": [-4.82, -4.95, 2.73], "O120": [4.93, 1.54, 5.51], "O128": [2.97, 5.04, 4.79], "Hf8": [-5.06, -3.62, 4.38], "O110": [0.94, -5.1, 5.72], "O113": [-4.39, -5.37, 5.33], "O95": [4.93, -4.05, 5.99]}}, "change of HSE06's formation energy in a cell of twice the area, eV": 0.27, "higher_forms_without_the_electronic_search": {"HSE06": [{"eV_higher": 0.12, "net_spin_moment_mu_B": 0, "new_bonds_angstrom": {"Hf1–O100": 2.18, "O137–Hf268": 2.13, "O139–Hf268": 1.92, "O144–Hf268": 2.3, "Si172–O258": 1.7, "O220–Hf268": 2.5, "O229–Hf268": 1.95, "O262–Hf268": 2.28}, "broken_bonds_angstrom": {"Hf1–O139": 3.87, "Hf1–O258": 3.39, "Hf4–O137": 3.43, "Hf5–O239": 3.0, "Si172–O229": 2.81}}], "r²SCAN": [{"eV_higher": 0.12, "net_spin_moment_mu_B": 0, "new_bonds_angstrom": {"Hf1–O100": 2.18, "O137–Hf268": 2.13, "O139–Hf268": 1.92, "O144–Hf268": 2.3, "Si172–O258": 1.7, "O220–Hf268": 2.5, "O229–Hf268": 1.96, "O262–Hf268": 2.29}, "broken_bonds_angstrom": {"Hf1–O139": 3.88, "Hf1–O258": 3.37, "Hf4–O137": 3.43, "Hf5–O239": 3.0, "Si172–O229": 2.81}}, {"eV_higher": 0.71, "net_spin_moment_mu_B": 0, "new_bonds_angstrom": {"O137–Si172": 1.79, "O139–Hf268": 1.86, "O147–Hf268": 2.39, "O150–Hf268": 2.12, "O220–Hf268": 2.23, "O229–Hf268": 2.14}, "broken_bonds_angstrom": {"Hf1–O139": 3.87, "Hf4–O137": 3.86, "Hf5–O239": 3.24, "Hf8–O212": 3.0}}, {"eV_higher": 1.44, "net_spin_moment_mu_B": 0, "new_bonds_angstrom": {"O139–Hf268": 1.92, "O144–Hf268": 2.45, "O150–Hf268": 2.15, "O200–Hf268": 2.37, "O220–Hf268": 2.24, "O229–Hf268": 2.16}, "broken_bonds_angstrom": {"Hf1–O139": 3.01, "Hf4–O137": 3.27}}, {"eV_higher": 2.31, "net_spin_moment_mu_B": 0, "new_bonds_angstrom": {"O132–Hf268": 2.27, "O139–Si180": 2.09, "O144–Hf268": 2.02, "O203–Hf268": 2.08, "O220–Hf268": 2.24, "O229–Hf268": 2.2, "O262–Hf268": 2.21}}, {"eV_higher": 3.17, "net_spin_moment_mu_B": 0, "new_bonds_angstrom": {"O144–Hf268": 2.44, "O147–Hf268": 2.29, "O220–Hf268": 2.15, "O229–Hf268": 2.12, "O250–Hf268": 2.57, "O262–Hf268": 2.08}, "broken_bonds_angstrom": {"Hf4–O137": 2.83}}, {"eV_higher": 3.49, "net_spin_moment_mu_B": 0, "new_bonds_angstrom": {"O132–Hf268": 2.06, "O220–Hf268": 2.09, "O250–Hf268": 2.16, "O254–Hf268": 2.39, "O262–Hf268": 2.13}}]}}, {"charge": "+3", "formation_energy_eV": {"HSE06": -8.02, "HISS": -9.97, "r²SCAN": -5.92}, "in_HSE06": {"net_spin_moment_mu_B": 1, "atoms": [{"atom": "Hf268", "bonds_angstrom": {"O139": 1.983, "O262": 2.188, "O144": 2.204, "O229": 2.278, "O220": 2.288}, "iao_charge": 1.44}, {"atom": "Hf1", "bonds_angstrom": {"O115": 2.005, "O127": 2.024, "O217": 2.086, "O252": 2.088, "O258": 2.168, "O103": 2.186}, "iao_charge": 1.61, "iao_charge_in_the_clean_stack": 1.62}, {"atom": "O139", "bonds_angstrom": {"Si172": 1.623, "Hf268": 1.983}, "bond_angles_degrees": [105.3], "iao_charge": -0.82, "iao_charge_in_the_clean_stack": -0.88}, {"atom": "Hf4", "bonds_angstrom": {"O131": 1.908, "O203": 1.989, "O126": 2.025, "O209": 2.151, "O120": 2.212, "O101": 2.639}, "iao_charge": 1.61, "iao_charge_in_the_clean_stack": 1.6}, {"atom": "O137", "bonds_angstrom": {"Si180": 1.592, "Hf10": 2.092}, "bond_angles_degrees": [139.5], "iao_charge": -0.91, "iao_charge_in_the_clean_stack": -0.87}, {"atom": "Hf5", "bonds_angstrom": {"O212": 2.0, "O112": 2.015, "O128": 2.028, "O223": 2.079, "O110": 2.133, "O251": 2.261}, "iao_charge": 1.57, "iao_charge_in_the_clean_stack": 1.58}, {"atom": "O239", "bonds_angstrom": {"Si159": 1.631, "Si187": 1.656}, "bond_angles_degrees": [126.4], "iao_charge": -0.91, "iao_charge_in_the_clean_stack": -0.89}, {"atom": "Hf8", "bonds_angstrom": {"O143": 2.011, "O126": 2.068, "O113": 2.106, "O234": 2.14, "O102": 2.174, "O95": 2.215}, "iao_charge": 1.61, "iao_charge_in_the_clean_stack": 1.6}], "new_bonds_angstrom": {"O139–Hf268": 1.98, "O144–Hf268": 2.2, "O220–Hf268": 2.29, "O229–Hf268": 2.28, "O262–Hf268": 2.19}, "broken_bonds_angstrom": {"Hf1–O139": 3.48, "Hf4–O137": 3.05, "Hf5–O239": 3.23, "Hf8–O212": 2.88}, "largest_move_of_a_host_atom_angstrom": {"within 5 Å": 1.24, "beyond": 0.82}, "hirshfeld_spins": {"Hf268": 0.8}, "hyperfine_couplings_MHz": [{"atom": "Hf268", "isotope": "Hf-177", "isotropic": 555.4, "principal_values": [528.5, 563.2, 574.6]}, {"atom": "Si177", "isotope": "Si-29", "isotropic": -34.6, "principal_values": [-35.1, -34.7, -34.0]}, {"atom": "O137", "isotope": "O-17", "isotropic": -24.3, "principal_values": [-30.3, -21.3, -21.2]}, {"atom": "O144", "isotope": "O-17", "isotropic": -14.1, "principal_values": [-17.1, -13.0, -12.1]}], "localised_orbitals": [{"eV": 2.11, "spin": "up", "filling": 1.0, "share_on_the_near_atoms": 0.94, "largest_shares": {"Hf268": 0.71}}, {"eV": 4.51, "spin": "up", "filling": 0.0, "share_on_the_near_atoms": 0.94, "largest_shares": {"Hf268": 0.68}}, {"eV": 4.82, "spin": "down", "filling": 0.0, "share_on_the_near_atoms": 0.9, "largest_shares": {"Hf268": 0.57}}, {"eV": 4.97, "spin": "down", "filling": 0.0, "share_on_the_near_atoms": 0.8, "largest_shares": {"Hf268": 0.56}}], "included_correction_for_periodic_images_eV": 0.89, "near_atoms_angstrom": {"O139": [0.24, 0.39, 1.2], "Hf268": [1.74, -0.16, 0.01], "Si172": [-0.36, -0.99, 1.8], "O150": [-1.73, -0.71, -1.04], "O229": [0.64, -1.96, 0.88], "Si182": [-2.64, -0.34, 0.26], "O230": [-1.92, -1.12, 1.51], "O220": [2.06, 1.56, -1.45], "O148": [-2.78, 1.21, 0.64], "O200": [0.88, 3.09, 0.3], "O144": [2.83, 1.55, 0.86], "Si154": [-1.72, -1.87, -2.22], "Si177": [2.31, 2.69, -0.25], "O262": [3.03, -1.82, 0.62], "O193": [-0.28, -1.51, 3.32], "Si181": [1.97, -2.77, 1.44], "O137": [2.39, -0.11, 2.88], "O258": [-1.74, 1.86, 3.0], "Si180": [2.87, 1.37, 2.54], "O208": [-4.09, -0.99, 0.14], "O251": [2.11, -2.75, 3.02], "O217": [2.05, 2.48, 3.36], "Hf1": [0.08, 2.36, 4.07], "O238": [1.98, -4.22, 0.79], "O252": [0.0, 3.96, 2.72], "O127": [0.62, 0.56, 4.81], "Hf10": [1.64, -1.2, 4.5], "O203": [4.89, -0.65, 2.1], "O209": [4.35, 1.72, 3.06], "O143": [-3.75, -2.62, 3.22], "O131": [-4.37, 0.26, 3.59], "Si159": [1.42, -5.54, 1.54], "O223": [0.88, -5.12, 3.03], "O239": [2.85, 5.05, 1.72], "O103": [-1.3, 1.9, 5.69], "O101": [3.25, -0.51, 5.62], "Hf4": [5.24, -0.02, 3.96], "O115": [0.23, 3.91, 5.33], "O112": [2.43, -2.97, 5.5], "Hf5": [2.44, -4.59, 4.3], "O212": [4.05, -4.72, 3.11], "O126": [5.25, -1.91, 4.69], "O102": [-3.58, -2.82, 5.74], "Si187": [4.37, 5.53, 2.15], "O234": [-4.81, -4.94, 2.72], "O120": [4.9, 1.54, 5.49], "O128": [2.93, 5.03, 4.77], "Hf8": [-5.08, -3.6, 4.37], "O110": [0.93, -5.09, 5.71], "O113": [-4.41, -5.37, 5.31], "O95": [4.96, -4.03, 6.01]}}, "change of HSE06's formation energy in a cell of twice the area, eV": 0.18, "higher_forms_without_the_electronic_search": {"r²SCAN": [{"eV_higher": 0.29, "net_spin_moment_mu_B": 1, "new_bonds_angstrom": {"O139–Hf268": 1.99, "O144–Hf268": 2.54, "O150–Hf268": 2.3, "O200–Hf268": 2.37, "O220–Hf268": 2.28, "O229–Hf268": 2.33}, "broken_bonds_angstrom": {"Hf1–O139": 2.89, "Hf4–O137": 3.04}}, {"eV_higher": 0.41, "net_spin_moment_mu_B": 1, "new_bonds_angstrom": {"O139–Hf268": 1.93, "O147–Hf268": 2.39, "O150–Hf268": 2.2, "O220–Hf268": 2.19}, "broken_bonds_angstrom": {"Hf1–O139": 3.83, "Hf4–O137": 3.16, "Hf5–O239": 3.17}}, {"eV_higher": 0.87, "net_spin_moment_mu_B": 1, "new_bonds_angstrom": {"O137–Hf268": 2.15, "O139–Hf268": 1.99, "O144–Hf268": 2.15, "O220–Hf268": 1.94, "O229–Hf268": 2.3, "O262–Hf268": 2.17}, "broken_bonds_angstrom": {"Hf1–O139": 3.4, "Hf4–O137": 3.19, "Hf5–O239": 3.13, "Hf6–O252": 3.54, "Si158–O220": 2.84}}, {"eV_higher": 1.03, "net_spin_moment_mu_B": 1, "new_bonds_angstrom": {"O132–Hf268": 2.23, "O144–Hf268": 2.14, "O220–Hf268": 2.26, "O229–Hf268": 2.22, "O262–Hf268": 2.15}}, {"eV_higher": 1.27, "net_spin_moment_mu_B": 1, "new_bonds_angstrom": {"O132–Hf268": 2.18, "O220–Hf268": 2.14, "O250–Hf268": 2.23, "O254–Hf268": 2.48, "O262–Hf268": 2.29}}, {"eV_higher": 1.3, "net_spin_moment_mu_B": 1, "new_bonds_angstrom": {"O144–Hf268": 2.75, "O147–Hf268": 2.3, "O220–Hf268": 2.19, "O229–Hf268": 2.26, "O250–Hf268": 2.6, "O262–Hf268": 2.24}}, {"eV_higher": 1.33, "net_spin_moment_mu_B": 1, "new_bonds_angstrom": {"O147–Hf268": 2.29, "O150–Hf268": 2.27, "O220–Hf268": 2.19, "O229–Hf268": 2.07}}]}}, {"charge": "+2", "formation_energy_eV": {"HSE06": -5.44, "HISS": -6.6, "r²SCAN": -4.11}, "in_HSE06": {"net_spin_moment_mu_B": 0, "atoms": [{"atom": "Hf268", "bonds_angstrom": {"O220": 1.897, "O144": 1.945, "O139": 2.015, "O262": 2.228, "O137": 2.405, "O229": 2.413}, "iao_charge": 1.65}, {"atom": "Hf1", "bonds_angstrom": {"O252": 1.982, "O127": 2.033, "O115": 2.034, "O217": 2.112, "O258": 2.186, "O103": 2.267}, "iao_charge": 1.61, "iao_charge_in_the_clean_stack": 1.62}, {"atom": "O139", "bonds_angstrom": {"Si172": 1.602, "Hf268": 2.015}, "bond_angles_degrees": [105.7], "iao_charge": -0.85, "iao_charge_in_the_clean_stack": -0.88}, {"atom": "Hf4", "bonds_angstrom": {"O131": 1.909, "O203": 1.98, "O126": 2.021, "O209": 2.113, "O120": 2.263, "O101": 2.763}, "iao_charge": 1.61, "iao_charge_in_the_clean_stack": 1.6}, {"atom": "O137", "bonds_angstrom": {"Si180": 1.642, "Hf10": 2.126, "Hf268": 2.405}, "bond_angles_degrees": [85.1, 133.3, 134.8], "iao_charge": -0.9, "iao_charge_in_the_clean_stack": -0.87}, {"atom": "Hf5", "bonds_angstrom": {"O128": 2.007, "O112": 2.027, "O212": 2.087, "O110": 2.116, "O223": 2.147, "O251": 2.175}, "iao_charge": 1.59, "iao_charge_in_the_clean_stack": 1.58}, {"atom": "O239", "bonds_angstrom": {"Si159": 1.625, "Si187": 1.634}, "bond_angles_degrees": [139.4], "iao_charge": -0.9, "iao_charge_in_the_clean_stack": -0.89}, {"atom": "Hf6", "bonds_angstrom": {"O204": 1.92, "O123": 2.015, "O91": 2.063, "O115": 2.137, "O223": 2.205, "O110": 2.237}, "iao_charge": 1.55, "iao_charge_in_the_clean_stack": 1.56}], "new_bonds_angstrom": {"Hf2–O230": 2.72, "O137–Hf268": 2.41, "O139–Hf268": 2.01, "O144–Hf268": 1.95, "Si158–Si177": 2.28, "O220–Hf268": 1.9, "O229–Hf268": 2.41, "O262–Hf268": 2.23}, "broken_bonds_angstrom": {"Hf1–O139": 3.24, "Hf4–O137": 3.09, "Hf5–O239": 2.97, "Hf6–O252": 3.62, "O144–Si177": 2.85, "Si158–O220": 3.06}, "largest_move_of_a_host_atom_angstrom": {"within 5 Å": 1.27, "beyond": 0.77}, "localised_orbitals": [{"eV": 0.49, "spin": "both", "filling": 1.0, "share_on_the_near_atoms": 0.38, "largest_shares": {"Si177": 0.25, "Si158": 0.22, "O195": 0.1, "O228": 0.1}}], "included_correction_for_periodic_images_eV": 0.33, "near_atoms_angstrom": {"O139": [0.13, 0.28, 1.44], "Hf268": [1.9, -0.07, 0.56], "O150": [-1.7, -0.81, -0.91], "Si172": [-0.42, -1.16, 1.9], "O229": [0.62, -2.07, 0.97], "O220": [2.12, 0.67, -1.17], "Si182": [-2.66, -0.46, 0.36], "O200": [0.64, 2.67, -0.53], "O230": [-2.0, -1.3, 1.63], "O148": [-2.79, 1.09, 0.74], "Si177": [1.92, 2.28, -1.48], "Si154": [-1.7, -1.86, -2.17], "O144": [2.75, 1.57, 1.16], "O262": [3.06, -1.97, 0.77], "O137": [2.43, -0.19, 2.9], "Si181": [1.92, -2.94, 1.44], "O252": [0.47, 3.08, 2.21], "O193": [-0.32, -1.71, 3.41], "O258": [-1.78, 1.85, 3.05], "Si180": [2.96, 1.35, 2.72], "O208": [-4.11, -1.08, 0.15], "Hf1": [0.15, 2.27, 4.0], "O251": [2.06, -2.94, 3.04], "O127": [0.55, 0.44, 4.77], "O238": [1.89, -4.4, 0.83], "Hf10": [1.62, -1.3, 4.52], "O217": [2.25, 2.32, 3.8], "O203": [4.94, -0.76, 2.14], "O131": [-4.27, 0.1, 3.66], "O209": [4.49, 1.64, 3.15], "O103": [-1.28, 1.86, 5.71], "Si159": [1.59, 5.75, 1.55], "O239": [3.01, 5.06, 1.94], "O223": [0.82, -5.41, 3.03], "O204": [-2.09, 4.84, 3.5], "O123": [-1.63, -4.08, 4.7], "O115": [0.26, 3.89, 5.22], "O101": [3.19, -0.58, 5.67], "Hf4": [5.32, -0.12, 3.98], "O112": [2.45, -3.09, 5.5], "Hf5": [2.43, -4.7, 4.26], "O212": [4.3, -4.74, 3.34], "Hf6": [-0.65, 5.67, 4.47], "O126": [5.17, -1.99, 4.72], "Si187": [4.54, 5.49, 2.3], "O128": [2.98, 4.97, 4.81], "O120": [4.92, 1.44, 5.57], "O110": [0.93, -5.12, 5.7], "O91": [-1.63, 5.31, 6.25]}}, "change of HSE06's formation energy in a cell of twice the area, eV": 0.18, "higher_forms_without_the_electronic_search": {"HSE06": [{"eV_higher": 0.04, "net_spin_moment_mu_B": 0, "new_bonds_angstrom": {"O139–Hf268": 2.23, "O144–Hf268": 2.04, "O200–Hf268": 1.88, "O220–Hf268": 1.92, "O229–Hf268": 2.5}, "broken_bonds_angstrom": {"Si177–O200": 4.01, "Si177–O220": 3.33}}], "r²SCAN": [{"eV_higher": 0.12, "net_spin_moment_mu_B": 0, "new_bonds_angstrom": {"Hf2–O230": 2.68, "O139–Hf268": 1.99, "O144–Hf268": 2.07, "O200–Hf268": 1.89, "O220–Hf268": 1.92}, "broken_bonds_angstrom": {"Hf1–O139": 3.61, "Hf4–O137": 2.97, "Hf5–O239": 3.13, "Hf6–O252": 3.72, "Si177–O200": 4.1, "Si177–O220": 3.61}}, {"eV_higher": 0.39, "net_spin_moment_mu_B": 0, "new_bonds_angstrom": {"Hf2–O230": 2.59, "O139–Hf268": 2.21, "O150–Hf268": 1.91, "Si182–Hf268": 2.76, "O200–Hf268": 2.59, "O220–Hf268": 2.44, "O229–Hf268": 2.16}, "broken_bonds_angstrom": {"O150–Si182": 3.03}}, {"eV_higher": 0.44, "net_spin_moment_mu_B": 0, "new_bonds_angstrom": {"O139–Hf268": 2.1, "O144–Hf268": 1.94, "O150–Hf268": 2.52, "Si177–Si180": 2.37, "O200–Hf268": 2.25, "O220–Hf268": 1.92, "O229–Hf268": 2.39}, "broken_bonds_angstrom": {"Hf1–O139": 3.23, "Hf4–O137": 3.06, "Hf6–O252": 3.06, "O144–Si180": 2.92, "Si177–O220": 3.41}}, {"eV_higher": 0.54, "net_spin_moment_mu_B": 0, "new_bonds_angstrom": {"O139–Hf268": 2.19, "O144–Hf268": 1.98, "O200–Hf268": 2.05, "O220–Hf268": 1.92, "O229–Hf268": 2.33}, "broken_bonds_angstrom": {"Si177–O220": 3.48}}, {"eV_higher": 0.93, "net_spin_moment_mu_B": 0, "new_bonds_angstrom": {"O139–Hf268": 2.22, "O144–Hf268": 2.39, "O150–Hf268": 2.34, "Si169–Si177": 2.31, "O200–Hf268": 1.93, "O220–Hf268": 1.93, "O229–Hf268": 2.35}, "broken_bonds_angstrom": {"Hf1–O139": 2.99, "Hf4–O137": 3.01, "Si169–O200": 2.74, "Si177–O220": 3.39}}, {"eV_higher": 1.67, "net_spin_moment_mu_B": 2, "new_bonds_angstrom": {"O139–Hf268": 2.32, "O144–Hf268": 2.29, "O220–Hf268": 2.33, "O229–Hf268": 2.25, "O262–Hf268": 2.26}, "broken_bonds_angstrom": {"Hf5–O239": 3.05}}, {"eV_higher": 1.94, "net_spin_moment_mu_B": 0, "new_bonds_angstrom": {"O139–Hf268": 2.13, "O144–Hf268": 2.44, "O150–Hf268": 2.44, "Si177–Si187": 2.38, "O200–Hf268": 1.87, "O220–Hf268": 1.95, "O229–Hf268": 2.65}, "broken_bonds_angstrom": {"Hf4–O137": 3.03, "Hf6–O252": 3.15, "Si177–O200": 3.48, "Si177–O220": 3.57, "Si187–O212": 2.96}}]}}, {"charge": "+1", "formation_energy_eV": {"HSE06": -1.62, "HISS": -2.3, "r²SCAN": -1.09}, "in_HSE06": {"net_spin_moment_mu_B": 1, "atoms": [{"atom": "Hf268", "bonds_angstrom": {"O150": 1.93, "O229": 2.251, "O139": 2.331, "O200": 2.545, "Si182": 2.666, "O220": 2.802}, "iao_charge": 1.13}, {"atom": "O150", "bonds_angstrom": {"Si154": 1.633, "Hf268": 1.93}, "bond_angles_degrees": [168.5], "iao_charge": -0.79, "iao_charge_in_the_clean_stack": -0.92}, {"atom": "Si182", "bonds_angstrom": {"O208": 1.615, "O148": 1.626, "O230": 1.745, "Hf268": 2.666}, "bond_angles_degrees": [100.4, 102.6, 105.9, 109.0, 113.9, 123.6], "iao_charge": 1.27, "iao_charge_in_the_clean_stack": 1.84}], "new_bonds_angstrom": {"Hf2–O230": 2.35, "O139–Hf268": 2.33, "O150–Hf268": 1.93, "Si182–Hf268": 2.67, "O200–Hf268": 2.54, "O220–Hf268": 2.8, "O229–Hf268": 2.25}, "broken_bonds_angstrom": {"O150–Si182": 3.03}, "largest_move_of_a_host_atom_angstrom": {"within 5 Å": 1.13, "beyond": 0.81}, "hirshfeld_spins": {"Hf268": 0.69}, "hyperfine_couplings_MHz": [{"atom": "Si182", "isotope": "Si-29", "isotropic": 102.9, "principal_values": [96.5, 101.9, 110.4]}, {"atom": "Hf268", "isotope": "Hf-177", "isotropic": 16.6, "principal_values": [-10.6, 24.6, 35.8]}, {"atom": "O229", "isotope": "O-17", "isotropic": -14.6, "principal_values": [-26.7, -9.2, -7.9]}, {"atom": "Si172", "isotope": "Si-29", "isotropic": -7.4, "principal_values": [-20.0, -1.4, -0.8]}], "localised_orbitals": [{"eV": 0.68, "spin": "up", "filling": 1.0, "share_on_the_near_atoms": 0.93, "largest_shares": {"Si182": 0.31, "Hf268": 0.22, "O148": 0.1, "O230": 0.08}}, {"eV": 0.96, "spin": "down", "filling": 1.0, "share_on_the_near_atoms": 0.94, "largest_shares": {"Si182": 0.35, "Hf268": 0.21, "O148": 0.09, "O230": 0.08}}, {"eV": 2.83, "spin": "up", "filling": 1.0, "share_on_the_near_atoms": 0.97, "largest_shares": {"Hf268": 0.61}}, {"eV": 5.23, "spin": "down", "filling": 0.0, "share_on_the_near_atoms": 0.93, "largest_shares": {"Hf268": 0.48, "Si182": 0.1, "Si172": 0.08}}, {"eV": 5.76, "spin": "up", "filling": 0.0, "share_on_the_near_atoms": 0.42, "largest_shares": {"Hf268": 0.25}}, {"eV": 5.89, "spin": "up", "filling": 0.0, "share_on_the_near_atoms": 0.54, "largest_shares": {"Hf268": 0.34, "O150": 0.06}}], "included_correction_for_periodic_images_eV": 0.16, "near_atoms_angstrom": {"Hf268": [-0.04, 0.33, -0.16], "O150": [-0.66, -0.96, -1.45], "O229": [0.6, -1.42, 1.1], "O139": [0.08, 0.81, 2.12], "Si172": [-0.47, -0.73, 2.23], "Si182": [-2.5, -0.05, 0.78], "O200": [0.66, 2.77, 0.12], "O220": [2.04, 1.56, -1.59], "O230": [-2.13, -0.8, 2.32], "O144": [2.75, 1.59, 0.92], "Si181": [1.84, -2.5, 1.35], "Si177": [2.26, 2.52, -0.29], "Si154": [-1.39, -2.15, -2.3], "O208": [-3.56, -1.08, 0.13], "O148": [-3.32, 1.33, 1.06], "O193": [-0.26, -1.68, 3.53], "O238": [1.32, -3.89, 0.7]}}, "change of HSE06's formation energy in a cell of twice the area, eV": -0.06, "higher_forms_without_the_electronic_search": {"HSE06": [{"eV_higher": 0.09, "net_spin_moment_mu_B": 1, "new_bonds_angstrom": {"Hf2–O131": 2.63, "O131–Si182": 1.63, "O139–Si180": 1.76, "O139–Hf268": 2.13, "O150–Hf268": 2.01, "O200–Hf268": 2.53, "O229–Hf268": 2.22, "O230–Hf268": 2.15}, "broken_bonds_angstrom": {"Hf4–O131": 3.82, "O139–Si172": 3.55, "O150–Si182": 3.58}}], "r²SCAN": [{"eV_higher": 0.08, "net_spin_moment_mu_B": 1, "new_bonds_angstrom": {"Hf2–O131": 2.61, "O131–Si182": 1.63, "O139–Si180": 1.77, "O139–Hf268": 2.13, "O150–Hf268": 2.01, "O200–Hf268": 2.52, "O229–Hf268": 2.24, "O230–Hf268": 2.16}, "broken_bonds_angstrom": {"Hf4–O131": 3.82, "O139–Si172": 3.55, "O150–Si182": 3.58}}, {"eV_higher": 0.29, "net_spin_moment_mu_B": 1, "new_bonds_angstrom": {"Hf2–O230": 2.51, "Hf7–O230": 2.51, "O139–Hf268": 2.32, "O150–Hf268": 1.93, "Si172–Hf268": 2.53, "Si182–Hf268": 2.82, "O200–Hf268": 2.71, "O220–Hf268": 2.83, "O229–Hf268": 1.96}, "broken_bonds_angstrom": {"O150–Si182": 3.11, "Si172–O229": 2.53}}, {"eV_higher": 0.38, "net_spin_moment_mu_B": 1, "new_bonds_angstrom": {"O139–Hf268": 2.19, "O144–Hf268": 2.09, "Si177–Si187": 2.36, "O200–Hf268": 1.87, "O220–Hf268": 1.94, "O229–Hf268": 2.61}, "broken_bonds_angstrom": {"Hf4–O137": 2.86, "Hf6–O252": 2.83, "Si177–O200": 3.74, "Si177–O220": 3.54, "Si187–O212": 3.15}}, {"eV_higher": 0.41, "net_spin_moment_mu_B": 1, "new_bonds_angstrom": {"O139–Hf268": 2.3, "O144–Hf268": 1.92, "O200–Hf268": 1.9, "O220–Hf268": 1.94, "O229–Hf268": 2.48}, "broken_bonds_angstrom": {"O144–Si177": 2.89, "Si177–O200": 4.14, "Si177–O220": 4.23}}, {"eV_higher": 0.45, "net_spin_moment_mu_B": 1, "new_bonds_angstrom": {"Hf2–O230": 2.4, "Hf7–O230": 2.38, "O131–Si182": 1.65, "O139–Si180": 1.83, "O139–Hf268": 2.17, "O150–Hf268": 1.96, "Si172–Hf268": 2.57, "O200–Hf268": 2.55, "O229–Hf268": 1.89}, "broken_bonds_angstrom": {"O150–Si182": 4.06, "Si172–O229": 2.97}}, {"eV_higher": 0.51, "net_spin_moment_mu_B": 1, "new_bonds_angstrom": {"Hf2–O230": 2.39, "Hf7–O230": 2.54, "O127–Si172": 1.81, "O139–Hf268": 2.16, "O150–Hf268": 1.95, "Si182–Hf268": 2.68, "O200–Hf268": 2.68, "O229–Hf268": 1.9}, "broken_bonds_angstrom": {"O150–Si182": 3.08, "Si172–O229": 3.08}}, {"eV_higher": 0.71, "net_spin_moment_mu_B": 1, "new_bonds_angstrom": {"O147–Hf268": 2.39, "O150–Hf268": 2.43, "Si169–Si177": 2.34, "O200–Hf268": 1.91, "O220–Hf268": 1.9, "O229–Hf268": 2.73}, "broken_bonds_angstrom": {"Si169–O200": 2.98, "Si177–O220": 3.3}}, {"eV_higher": 0.75, "net_spin_moment_mu_B": 1, "new_bonds_angstrom": {"O139–Hf268": 2.35, "O144–Hf268": 2.14, "O200–Hf268": 2.19, "O220–Hf268": 1.92, "O229–Hf268": 2.34}, "broken_bonds_angstrom": {"Si177–O220": 3.53}}, {"eV_higher": 1.11, "net_spin_moment_mu_B": 1, "new_bonds_angstrom": {"O139–Hf268": 2.26, "O144–Hf268": 1.98, "Si158–Si177": 2.29, "O220–Hf268": 1.92, "O229–Hf268": 2.38, "O262–Hf268": 2.3}, "broken_bonds_angstrom": {"Hf6–O252": 3.38, "O144–Si177": 2.84, "Si158–O220": 2.99}}, {"eV_higher": 2.01, "net_spin_moment_mu_B": 1, "new_bonds_angstrom": {"O147–Hf268": 2.71, "Si181–O193": 1.93, "Si181–O223": 1.99, "Si181–Hf268": 2.75, "O229–Hf268": 1.96, "O238–Hf268": 1.97, "O262–Hf268": 1.87}, "broken_bonds_angstrom": {"Hf5–O239": 3.18, "Hf8–O212": 2.89, "Si181–O229": 2.89, "Si181–O238": 2.92, "Si181–O262": 3.41}}]}}, {"charge": "0", "formation_energy_eV": {"HSE06": 2.11, "HISS": 2.15, "r²SCAN": 1.85}, "in_HSE06": {"net_spin_moment_mu_B": 0, "atoms": [{"atom": "Hf268", "bonds_angstrom": {"O150": 1.928, "O229": 1.968, "O139": 2.421, "Si172": 2.447, "Si182": 2.74}, "iao_charge": 1.18}, {"atom": "O150", "bonds_angstrom": {"Si154": 1.615, "Hf268": 1.928}, "bond_angles_degrees": [173.7], "iao_charge": -0.79, "iao_charge_in_the_clean_stack": -0.92}, {"atom": "Si182", "bonds_angstrom": {"O208": 1.62, "O148": 1.627, "O230": 1.855, "Hf268": 2.74}, "bond_angles_degrees": [98.8, 101.9, 103.2, 107.9, 114.4, 126.5], "iao_charge": 1.13, "iao_charge_in_the_clean_stack": 1.84}, {"atom": "Si172", "bonds_angstrom": {"O193": 1.64, "O139": 1.664, "O230": 1.688, "Hf268": 2.447}, "bond_angles_degrees": [69.2, 99.0, 108.7, 116.3, 117.8, 140.2], "iao_charge": 1.16, "iao_charge_in_the_clean_stack": 1.74}, {"atom": "O229", "bonds_angstrom": {"Si181": 1.595, "Hf268": 1.968}, "bond_angles_degrees": [151.1], "iao_charge": -0.83, "iao_charge_in_the_clean_stack": -0.91}], "new_bonds_angstrom": {"Hf2–O230": 2.51, "Hf7–O230": 2.45, "O139–Hf268": 2.42, "O150–Hf268": 1.93, "Si172–Hf268": 2.45, "Si182–Hf268": 2.74, "O229–Hf268": 1.97}, "broken_bonds_angstrom": {"O150–Si182": 3.18, "Si172–O229": 2.79}, "largest_move_of_a_host_atom_angstrom": {"within 5 Å": 1.26, "beyond": 0.91}, "localised_orbitals": [{"eV": 0.69, "spin": "both", "filling": 1.0, "share_on_the_near_atoms": 0.88, "largest_shares": {"Si182": 0.18, "Hf268": 0.16, "Si172": 0.15, "O230": 0.11}}, {"eV": 2.73, "spin": "both", "filling": 1.0, "share_on_the_near_atoms": 0.96, "largest_shares": {"Hf268": 0.26, "Si182": 0.21, "Si172": 0.21, "O229": 0.07}}, {"eV": 6.23, "spin": "both", "filling": 0.0, "share_on_the_near_atoms": 0.69, "largest_shares": {"Hf268": 0.36, "O200": 0.07, "Si182": 0.07}}], "included_correction_for_periodic_images_eV": -0.01, "near_atoms_angstrom": {"Hf268": [0.0, 0.0, 0.0], "O150": [-0.75, -1.2, -1.31], "O229": [1.5, -1.11, 0.63], "O139": [0.08, 0.87, 2.26], "Si172": [-0.7, -0.6, 2.27], "Si182": [-2.59, 0.2, 0.88], "O220": [1.96, 1.62, -1.57], "O200": [0.66, 2.91, 0.2], "O144": [2.73, 1.66, 0.92], "Si177": [2.19, 2.59, -0.26], "Si181": [2.07, -2.47, 1.24], "O230": [-2.33, -0.34, 2.64], "Si154": [-1.39, -2.32, -2.28], "O208": [-3.57, -0.96, 0.32], "O193": [-0.33, -1.66, 3.46], "O148": [-3.46, 1.56, 1.03], "O238": [1.2, -3.75, 0.7]}}, "change of HSE06's formation energy in a cell of twice the area, eV": -0.01, "higher_forms_without_the_electronic_search": {"HSE06": [{"eV_higher": 0.03, "net_spin_moment_mu_B": 0, "new_bonds_angstrom": {"Hf2–O230": 2.23, "Hf7–O230": 2.15, "O139–Hf268": 2.3, "O150–Hf268": 1.95, "Si182–Hf268": 2.61, "O200–Hf268": 2.83, "O220–Hf268": 2.81, "O229–Hf268": 1.93}, "broken_bonds_angstrom": {"O150–Si182": 2.89, "Si172–O229": 2.75, "Si182–O230": 2.9}}], "r²SCAN": [{"eV_higher": 0.1, "net_spin_moment_mu_B": 0, "new_bonds_angstrom": {"O139–Hf268": 2.25, "O144–Hf268": 1.96, "Si177–Si187": 2.37, "O200–Hf268": 1.89, "O220–Hf268": 1.95, "O229–Hf268": 2.57}, "broken_bonds_angstrom": {"O144–Si177": 2.35, "Si177–O200": 4.07, "Si177–O220": 3.67, "Si187–O212": 3.24}}, {"eV_higher": 0.25, "net_spin_moment_mu_B": 0, "new_bonds_angstrom": {"Hf1–Si172": 2.96, "Hf7–O230": 2.58, "O139–Si182": 1.61, "O139–Hf268": 1.98, "O150–Hf268": 1.92, "Si172–Hf268": 2.66, "O220–Hf268": 2.68, "O229–Hf268": 1.97}, "broken_bonds_angstrom": {"Hf1–O139": 4.65, "O139–Si172": 2.79, "O150–Si182": 3.64, "Si172–O229": 2.97}}, {"eV_higher": 0.51, "net_spin_moment_mu_B": 0, "new_bonds_angstrom": {"Hf2–O230": 2.22, "Hf7–O230": 2.1, "O139–Hf268": 2.2, "O144–Hf268": 2.02, "Si172–Si182": 2.31, "O200–Hf268": 2.19, "O220–Hf268": 1.95, "O229–Hf268": 1.97}, "broken_bonds_angstrom": {"Si172–O229": 2.75, "Si177–O220": 3.44, "Si182–O230": 2.82}}, {"eV_higher": 0.64, "net_spin_moment_mu_B": 0, "new_bonds_angstrom": {"Hf2–O230": 2.54, "O150–Hf268": 1.96, "Si169–Si177": 2.32, "Si182–Hf268": 2.94, "O200–Hf268": 2.0, "O220–Hf268": 1.98, "O229–Hf268": 2.19}, "broken_bonds_angstrom": {"O150–Si182": 3.01, "Si169–O200": 2.9, "Si177–O220": 3.48}}, {"eV_higher": 0.75, "net_spin_moment_mu_B": 0, "new_bonds_angstrom": {"O139–Hf268": 2.54, "O144–Hf268": 1.97, "Si180–Hf268": 2.73, "O200–Hf268": 1.92, "O220–Hf268": 1.99, "O229–Hf268": 2.6}, "broken_bonds_angstrom": {"O144–Si180": 3.01, "Si177–O200": 3.02, "Si177–O220": 3.93}}, {"eV_higher": 1.72, "net_spin_moment_mu_B": 0, "new_bonds_angstrom": {"Hf2–O230": 2.35, "O139–Hf268": 2.28, "O144–Hf268": 2.12, "O200–Hf268": 2.11, "O220–Hf268": 1.96, "O229–Hf268": 2.2}, "broken_bonds_angstrom": {"Si177–O220": 3.45}}, {"eV_higher": 5.12, "net_spin_moment_mu_B": 0, "new_bonds_angstrom": {"O220–Hf268": 2.14, "O229–Hf268": 2.25, "O262–Hf268": 2.34}, "broken_bonds_angstrom": {"Hf5–O239": 2.86}}]}}, {"charge": "−1", "formation_energy_eV": {"HSE06": 7.03, "HISS": 7.71, "r²SCAN": 5.94}, "in_HSE06": {"net_spin_moment_mu_B": 1, "atoms": [{"atom": "Hf268", "bonds_angstrom": {"O150": 1.936, "O229": 1.983, "O139": 2.409, "Si172": 2.476, "Si182": 2.606}, "iao_charge": 1.03}, {"atom": "Si182", "bonds_angstrom": {"O148": 1.628, "O208": 1.645, "Hf268": 2.606}, "bond_angles_degrees": [104.1, 115.0, 133.9], "iao_charge": 0.8, "iao_charge_in_the_clean_stack": 1.84}, {"atom": "O150", "bonds_angstrom": {"Si154": 1.596, "Hf268": 1.936}, "bond_angles_degrees": [168.6], "iao_charge": -0.8, "iao_charge_in_the_clean_stack": -0.92}, {"atom": "Si172", "bonds_angstrom": {"O230": 1.636, "O139": 1.69, "O193": 1.708, "Hf268": 2.476}, "bond_angles_degrees": [67.6, 92.3, 113.0, 113.2, 124.8, 140.5], "iao_charge": 1.15, "iao_charge_in_the_clean_stack": 1.74}, {"atom": "O229", "bonds_angstrom": {"Si181": 1.582, "Hf268": 1.983}, "bond_angles_degrees": [145.0], "iao_charge": -0.85, "iao_charge_in_the_clean_stack": -0.91}, {"atom": "O230", "bonds_angstrom": {"Si172": 1.636, "Hf7": 2.127, "Hf2": 2.206}, "bond_angles_degrees": [99.2, 102.3, 137.5], "iao_charge": -0.83, "iao_charge_in_the_clean_stack": -0.92}], "new_bonds_angstrom": {"Hf2–O230": 2.21, "Hf7–O230": 2.13, "O139–Hf268": 2.41, "O150–Hf268": 1.94, "Si172–Hf268": 2.48, "Si182–Hf268": 2.61, "O229–Hf268": 1.98}, "broken_bonds_angstrom": {"O150–Si182": 2.99, "Si172–O229": 3.02, "Si182–O230": 3.12}, "largest_move_of_a_host_atom_angstrom": {"within 5 Å": 1.63, "beyond": 0.92}, "hirshfeld_spins": {"Hf268": 0.41, "Si182": 0.29, "Si172": 0.06}, "hyperfine_couplings_MHz": [{"atom": "Hf268", "isotope": "Hf-177", "isotropic": 91.9, "principal_values": [81.9, 91.5, 102.3]}, {"atom": "Si182", "isotope": "Si-29", "isotropic": -1.3, "principal_values": [-75.0, 32.3, 38.7]}, {"atom": "Si172", "isotope": "Si-29", "isotropic": 54.9, "principal_values": [42.5, 56.7, 65.4]}, {"atom": "O229", "isotope": "O-17", "isotropic": -2.3, "principal_values": [-16.4, 4.5, 4.9]}], "localised_orbitals": [{"eV": 0.97, "spin": "down", "filling": 1.0, "share_on_the_near_atoms": 0.88, "largest_shares": {"Si182": 0.27, "O139": 0.11, "Hf268": 0.11, "Si172": 0.09}}, {"eV": 2.36, "spin": "up", "filling": 1.0, "share_on_the_near_atoms": 0.95, "largest_shares": {"Si172": 0.27, "Si182": 0.21, "Hf268": 0.2, "O139": 0.06}}, {"eV": 2.68, "spin": "down", "filling": 1.0, "share_on_the_near_atoms": 0.95, "largest_shares": {"Si172": 0.28, "Si182": 0.22, "Hf268": 0.2, "O139": 0.06}}, {"eV": 4.5, "spin": "up", "filling": 1.0, "share_on_the_near_atoms": 0.93, "largest_shares": {"Hf268": 0.34, "Si182": 0.28, "Si172": 0.08, "O229": 0.06}}, {"eV": 6.11, "spin": "down", "filling": 0.0, "share_on_the_near_atoms": 0.84, "largest_shares": {"Si182": 0.28, "Hf268": 0.25, "Si172": 0.09}}], "included_correction_for_periodic_images_eV": -0.02, "near_atoms_angstrom": {"Hf268": [0.07, -0.06, 0.02], "O150": [-0.58, -1.43, -1.18], "O229": [1.64, -1.07, 0.7], "O139": [0.03, 0.91, 2.22], "Si172": [-0.89, -0.51, 2.26], "Si182": [-2.47, 0.51, 0.09], "O220": [1.96, 1.67, -1.55], "O200": [0.7, 3.04, 0.24], "O144": [2.73, 1.68, 0.93], "Si177": [2.19, 2.63, -0.24], "Si181": [2.14, -2.46, 1.27], "Si154": [-1.35, -2.36, -2.23], "O208": [-3.47, -0.79, -0.01], "O193": [-0.29, -1.67, 3.36], "O148": [-3.35, 1.64, 0.86], "O230": [-2.29, -0.35, 3.08], "O238": [1.22, -3.7, 0.72], "Hf2": [-2.25, -2.23, 4.23], "Hf7": [-3.14, 1.01, 4.48]}}, "change of HSE06's formation energy in a cell of twice the area, eV": 0.08, "higher_forms_without_the_electronic_search": {"HSE06": [{"eV_higher": 0.13, "net_spin_moment_mu_B": 1, "new_bonds_angstrom": {"Hf2–O230": 2.19, "Hf7–O230": 2.08, "O139–Hf268": 2.23, "O144–Hf268": 2.36, "O150–Hf268": 1.96, "Si172–Si182": 2.29, "Si177–Si187": 2.41, "O200–Hf268": 2.42, "O220–Hf268": 1.96, "O229–Hf268": 1.95}, "broken_bonds_angstrom": {"O150–Si154": 3.62, "Si172–O229": 2.71, "Si177–O220": 3.17, "Si182–O230": 2.84, "Si187–O212": 3.09}}], "r²SCAN": [{"eV_higher": 0.29, "net_spin_moment_mu_B": 1, "new_bonds_angstrom": {"Hf2–O230": 2.21, "Hf7–O230": 2.1, "O139–Hf268": 2.26, "O144–Hf268": 2.23, "Si172–Si182": 2.31, "Si177–Si187": 2.39, "O200–Hf268": 2.43, "O220–Hf268": 1.97, "O229–Hf268": 1.98}, "broken_bonds_angstrom": {"Si172–O229": 2.47, "Si177–O220": 3.25, "Si182–O230": 2.8, "Si187–O212": 3.02}}, {"eV_higher": 0.38, "net_spin_moment_mu_B": 1, "new_bonds_angstrom": {"O139–Hf268": 2.4, "O144–Hf268": 2.07, "Si177–Si187": 2.4, "O200–Hf268": 1.89, "O220–Hf268": 1.96, "O229–Hf268": 2.65}, "broken_bonds_angstrom": {"Si177–O200": 3.92, "Si177–O220": 3.72, "Si187–O212": 3.28}}, {"eV_higher": 0.83, "net_spin_moment_mu_B": 1, "new_bonds_angstrom": {"Hf2–O230": 2.21, "Hf7–O230": 2.1, "O139–Hf268": 2.27, "O144–Hf268": 2.13, "Si172–Si182": 2.31, "Si177–Si187": 2.35, "O200–Hf268": 1.98, "O220–Hf268": 1.97, "O229–Hf268": 2.02}, "broken_bonds_angstrom": {"Si172–O229": 2.65, "Si177–O200": 2.63, "Si177–O220": 3.5, "Si182–O230": 2.77, "Si187–O212": 2.97}}]}}, {"charge": "−2", "formation_energy_eV": {"HSE06": 11.42, "HISS": 12.98, "r²SCAN": 9.53}, "in_HSE06": {"net_spin_moment_mu_B": 0, "atoms": [{"atom": "Hf268", "bonds_angstrom": {"O200": 1.946, "O144": 1.973, "O220": 1.98, "O229": 2.094, "O139": 2.298}, "iao_charge": 1.69}, {"atom": "O144", "bonds_angstrom": {"Si180": 1.623, "Hf268": 1.973}, "bond_angles_degrees": [119.7], "iao_charge": -0.78, "iao_charge_in_the_clean_stack": -0.9}, {"atom": "Si177", "bonds_angstrom": {"O195": 1.709, "Si187": 2.377}, "bond_angles_degrees": [82.8], "iao_charge": 0.46, "iao_charge_in_the_clean_stack": 1.85}, {"atom": "Si172", "bonds_angstrom": {"O230": 1.647, "O139": 1.652, "O193": 1.66, "Si182": 2.321}, "bond_angles_degrees": [86.8, 92.5, 103.2, 115.0, 115.7, 137.6], "iao_charge": 1.27, "iao_charge_in_the_clean_stack": 1.74}, {"atom": "O229", "bonds_angstrom": {"Si181": 1.624, "Hf268": 2.094}, "bond_angles_degrees": [147.1], "iao_charge": -0.91, "iao_charge_in_the_clean_stack": -0.91}, {"atom": "O200", "bonds_angstrom": {"Si169": 1.607, "Hf268": 1.946}, "bond_angles_degrees": [149.6], "iao_charge": -0.84, "iao_charge_in_the_clean_stack": -0.92}, {"atom": "O220", "bonds_angstrom": {"Si158": 1.611, "Hf268": 1.98}, "bond_angles_degrees": [159.4], "iao_charge": -0.85, "iao_charge_in_the_clean_stack": -0.92}, {"atom": "Si182", "bonds_angstrom": {"O208": 1.618, "O148": 1.644, "O150": 1.681, "Si172": 2.321}, "bond_angles_degrees": [99.0, 103.3, 106.3, 112.0, 117.4, 119.4], "iao_charge": 1.35, "iao_charge_in_the_clean_stack": 1.84}], "new_bonds_angstrom": {"Hf2–O230": 2.2, "Hf7–O230": 2.1, "O139–Hf268": 2.3, "O144–Hf268": 1.97, "Si172–Si182": 2.32, "Si177–Si187": 2.38, "O200–Hf268": 1.95, "O220–Hf268": 1.98, "O229–Hf268": 2.09}, "broken_bonds_angstrom": {"O144–Si177": 2.29, "Si172–O229": 2.5, "Si177–O200": 4.04, "Si177–O220": 3.69, "Si182–O230": 2.77, "Si187–O212": 3.17}, "largest_move_of_a_host_atom_angstrom": {"within 5 Å": 2.2, "beyond": 1.13}, "localised_orbitals": [{"eV": 3.41, "spin": "both", "filling": 1.0, "share_on_the_near_atoms": 0.56, "largest_shares": {"Si177": 0.51, "Si187": 0.19, "O195": 0.1}}], "included_correction_for_periodic_images_eV": 0.03, "near_atoms_angstrom": {"Hf268": [1.13, 0.86, 0.11], "O229": [1.04, -1.14, 0.74], "O150": [-1.44, -0.61, -1.05], "Si182": [-2.22, -0.2, 0.38], "O139": [0.14, 0.83, 2.18], "Si172": [-0.85, -0.49, 2.24], "O200": [0.33, 2.63, 0.16], "O220": [1.83, 1.13, -1.73], "O148": [-2.63, 1.37, 0.6], "Si154": [-1.58, -1.86, -2.12], "Si181": [1.86, -2.45, 1.21], "O144": [2.73, 1.57, 1.02], "O193": [-0.3, -1.74, 3.17], "O208": [-3.62, -1.02, 0.29], "O230": [-2.21, -0.32, 3.15], "Si169": [-0.21, 3.88, 1.02], "O238": [1.21, -3.85, 0.68], "Si180": [2.87, 1.42, 2.63], "Si158": [2.13, 1.87, -3.13], "Si177": [4.35, 2.98, 0.22], "O195": [3.39, 3.99, -0.77], "Si187": [4.34, 4.87, 1.66]}}, "change of HSE06's formation energy in a cell of twice the area, eV": -0.09, "higher_forms_without_the_electronic_search": {"HSE06": [{"eV_higher": 0.06, "net_spin_moment_mu_B": 0, "new_bonds_angstrom": {"Hf2–O230": 2.21, "Hf7–O230": 2.1, "O139–Hf268": 2.22, "O144–Si187": 1.61, "Si172–Si182": 2.31, "Si180–Hf268": 2.67, "O200–Hf268": 2.14, "O220–Hf268": 2.05, "O229–Hf268": 2.0}, "broken_bonds_angstrom": {"O144–Si180": 2.79, "Si172–O229": 2.74, "Si177–O220": 2.98, "Si182–O230": 2.8, "Si187–O212": 2.81}}], "r²SCAN": [{"eV_higher": 0.1, "net_spin_moment_mu_B": 0, "new_bonds_angstrom": {"Hf2–O230": 2.21, "Hf7–O230": 2.1, "O139–Hf268": 2.22, "O144–Si187": 1.61, "Si172–Si182": 2.31, "Si180–Hf268": 2.67, "O200–Hf268": 2.14, "O220–Hf268": 2.05, "O229–Hf268": 2.0}, "broken_bonds_angstrom": {"O144–Si180": 2.79, "Si172–O229": 2.76, "Si177–O220": 2.99, "Si182–O230": 2.8, "Si187–O212": 2.8}}, {"eV_higher": 0.16, "net_spin_moment_mu_B": 0, "new_bonds_angstrom": {"Hf2–O230": 2.21, "Hf7–O230": 2.11, "O139–Hf268": 2.25, "O144–Hf268": 2.11, "Si172–Si182": 2.31, "Si177–Si187": 2.36, "Si180–Hf268": 2.62, "O200–Hf268": 2.24, "O220–Hf268": 2.04, "O229–Hf268": 1.99}, "broken_bonds_angstrom": {"O144–Si180": 2.89, "Si172–O229": 2.77, "Si177–O220": 3.36, "Si182–O230": 2.8, "Si187–O212": 3.04}}, {"eV_higher": 1.24, "net_spin_moment_mu_B": 0, "new_bonds_angstrom": {"Hf2–O230": 2.18, "Hf7–O230": 2.11, "O150–Hf268": 1.93, "Si172–Hf268": 2.51, "Si182–Hf268": 2.52, "O229–Hf268": 1.99}, "broken_bonds_angstrom": {"O150–Si182": 3.42, "Si172–O229": 3.1, "Si182–O230": 3.13}}]}}], "to_add_to_HSE06's_formation_energies_eV": {"with Hf from monoclinic HfO₂ that is in equilibrium with the element O": 10.91}, "agreement_of_the_functionals": {"formation_energies_of_one_sign": "7 of 7"}, "run_times": ["r²SCAN relaxation in our DFT code (267 atoms): 128 s on 16 vCPUs (AMD EPYC).", "search of the defect's forms with the learned potential PET-MAD, 2 runs (268 atoms): 547 to 683 s each on 16 vCPUs (AMD EPYC).", "r²SCAN single point with a search for lower states in our DFT code (267 atoms): 174 s on 32 vCPUs (AMD EPYC).", "r²SCAN rough single points on the proposed forms in our DFT code, 6 runs (268 atoms): 299 to 521 s each on 16 vCPUs (AMD EPYC 9755, Intel Xeon 6975P-C, Intel Xeon Platinum 8488C).", "r²SCAN relaxation in our DFT code, 74 runs (267 to 268 atoms): 14 to 46 s each on one H100.", "relaxations with a learned potential, and not DFT, 14 runs (268 atoms): 14 to 28 s each on one shared H100.", "r²SCAN single point with a search for lower states in our DFT code, 10 runs (268 atoms): 19 to 38 s each on one H100.", "HSE06 relaxation in our DFT code (267 atoms): 445 s on 32 vCPUs (AMD EPYC).", "HSE06 single point with a search for lower states in our DFT code (267 atoms): 61 s on one H200.", "HSE06 relaxation in our DFT code, 21 runs (268 to 535 atoms): 22 to 183 s each on one H100.", "HSE06 single point with a search for lower states in our DFT code, 16 runs (268 atoms): 61 to 262 s each on one H100.", "HISS single point with a search for lower states in our DFT code, 7 runs (268 atoms): 78 to 135 s each on one H100.", "HISS single point with a search for lower states in our DFT code (267 atoms): 89 s on one H200.", "TASK single point with a search for lower states in our DFT code, 7 runs (268 atoms): 19 to 31 s each on one H100.", "TASK single point with a search for lower states in our DFT code (267 atoms): 20 s on one H200."]}